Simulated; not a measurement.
{"formula": "Ba2CaPo3", "space_group": "P-3m1", "property": "orbital make-up of the electronic states", "method": {"name": "r²SCAN+rVV10, with Löwdin's projections of the states", "program": "our DFT code", "known_error": "In our tests on 61 crystals, our DFT code and VASP agreed within 0.05 eV on a centre and 1 point on a share nine times in ten, but another choice of orbitals often changes a share by 10 to 60% of itself, and typically moves a centre by 0.1 eV, or by 0.3 for an early metal's d and 0.7 for a metal's p."}, "notes": ["Our DFT code projects the states on free atoms' orbitals, made orthogonal by Löwdin's method, and our own script averages over energy, so counts and shares are approximate.", "A shell's centre is the mean energy of the middle 80% of its filled states, over all its element's atoms, and its marks are the means around their 10% and 90% points. Its count includes its share of the bonds, so a formally empty shell has one too.", "Energies are from the valence-band top, and states are counted down to −17 eV. A shell may have gaps between its marks, so its centre is a mean and needn't be a level. Weight in a distant band can pull a mark far out, and the centre too.", "The shares of the highest filled and the lowest empty state are means over any states that are degenerate with them. Those within 0.3 eV can differ, since a flatter band nearby can outweigh that state.", "The rest of the states lies in shells that aren't named, such as most elements' outer s, or in no orbital, as between the atoms. Most metals' empty p shells aren't projected on, so their neighbours' counts and shares take in part of that weight.", "The empty d shells of Ba and Ca are projected on for the shares, and not for the counts.", "The d shells of Ba and Ca are wide enough to take in part of the neighbours' states, so their weight in the filled states can be too high.", "These states are calculated without spin–orbit coupling, which would split Ba 5p and Po 6p.", "The remaining notes are on the crystal's structure and ground state.", "Nearly all the compounds of Po from which the hull is built are copies of like elements' compounds, so a missing competing phase is likelier than usual.", "Without spin–orbit coupling, the gap in r²SCAN+rVV10 of a compound of Pb, Bi or Po can be far wider than the real one, as it is in PbTe and Bi₂Te₃.", "With spin–orbit coupling a gap in r²SCAN+rVV10 is usually too narrow, so it needn't be nearer the real one than the gap without."], "values": {"filled_shells": {"Ba 5p": {"electrons_per_atom": 6.0, "centre_eV": -13.06, "lower_mark_eV": -13.3, "upper_mark_eV": -12.3}, "Po 6p": {"electrons_per_atom": 5.4, "centre_eV": -1.3, "lower_mark_eV": -2.3, "upper_mark_eV": -0.6}}, "shares_within_0.3_eV_of_the_valence_band_top_percent": {"Po 6p": 91, "Ba 5d": 5, "Ca 3d": 1, "the rest": 2}, "shares_within_0.3_eV_of_the_conduction_band_bottom_percent": {"Ba 5d": 76, "Ca 3d": 17, "Po 6p": 3, "the rest": 4}, "shares_of_the_highest_filled_state_percent": {"Po 6p": 97, "the rest": 3}, "shares_of_the_lowest_empty_state_percent": {"Ba 5d": 78, "Ca 3d": 18, "Po 6p": 1, "the rest": 3}}, "structure": {"cell": {"a": 4.898, "c": 12.031}, "sites": [["Ba", "2d", "1/3", "2/3", 0.3231], ["Ca", "1a", 0, 0, 0], ["Po", "1b", 0, 0, 0.5], ["Po", "2d", "1/3", "2/3", 0.8547]], "relaxed_in": "r²SCAN+rVV10", "starting_structure": "a guess, made by putting other elements into another crystal's structure, with its cell estimated from like compounds, by learned potentials and a fit to DFT's volumes"}, "ground_state": {"method": "r²SCAN+rVV10", "program": "our DFT code", "energy_above_hull_meV_per_atom": 19, "magnetic_order": "none"}, "notes_on_the_results": {"notes": ["The highest energy at which Ba 5p holds most of the states is −12.91 eV, and the next band begins 0.85 eV above that."]}, "run_times": {"this_property": ["Our DFT code, r²SCAN+rVV10 single point with density of states, 2 runs (6 atoms, 108 k-points, 845-point k-mesh for the density of states): 18 to 27 s each on 16 vCPUs (Intel Xeon).", "Of these, the runs added for the analysis of the shells (methods run: r²SCAN+rVV10) used 4.8 vCPU-minutes.", "Of these, the runs added for the analysis of the band edges (methods run: r²SCAN+rVV10) used 7.2 vCPU-minutes.", "A calculation may also rest on runs that weren't added for it."]}}